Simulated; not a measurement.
{"formula": "Mg3(TeO3)2Cl2", "space_group": "C2/m", "property": "effective masses", "method": {"name": "r²SCAN+rVV10 without spin–orbit coupling or phonons, as the bare bands' conductivity masses, averaged over each edge's carriers at 300 K", "program": "The DFT code and BoltzTraP2 26.3.1", "known_error": "We have no test on bands as narrow as its holes', whose masses depend strongly on the functional, and whose real carriers often hop as small polarons, while in our tests the electrons' masses of 12 semiconductors were 8% off HSE06's."}, "notes": ["The layers lie in the ab plane.", "A carrier's mass is the harmonic mean over directions.", "The distance to the next band is the least at one k-point, among the states within 0.1 eV of the edge.", "Coordinates of k are in the reciprocal axes of the conventional cell.", "The remaining notes are on the crystal's structure and ground state.", "The gap in r²SCAN+rVV10 is typically 20 to 30% too narrow, by our tests."], "structure": {"cell": {"a": 9.443, "b": 6.505, "c": 7.734, "beta": 110.98}, "sites": [["Mg", "2a", 0, 0, 0], ["Mg", "4i", 0.4324, 0, 0.1503], ["Te", "4i", 0.1543, 0, 0.7245], ["Cl", "4i", 0.2683, 0, 0.3377], ["O", "4i", 0.3592, 0, 0.8679], ["O", "8j", 0.0837, 0.1947, 0.854]], "relaxed_in": "r²SCAN+rVV10", "starting_structure": "a calculated one, made by putting other elements into a structure from the Materials Project or the Crystallography Open Database and relaxing it with the learned potential PET-OMat"}, "values": {"electron_mass_mₑ": 0.89, "electron_masses_by_direction_mₑ": {"along b": 0.6, "at 13° from the normal to the ab plane": 0.97, "at 13° from a": 1.5}, "electron_mass_within_layers_mₑ": 0.85, "electron_density_of_states_mass_mₑ": 1.5, "effective_density_of_conduction_states_at_300_K_per_cm3": 4.5e+19, "conduction_bottom_at": "near k = (0, 0.35, 0)", "distance_to_the_next_conduction_band_eV": 0.81, "hole_mass_mₑ": 3.0, "hole_masses_by_direction_mₑ": {"at 8° from [101]": 1.3, "along b": 8.3, "at 4° from [10−1]": 11}, "hole_mass_within_layers_mₑ": 4.6, "hole_density_of_states_mass_mₑ": 10, "effective_density_of_valence_states_at_300_K_per_cm3": 8.4e+20, "valence_top_at": "near k = (0.38, 0.29, −0.31)", "distance_to_the_next_valence_band_eV": 0.14}, "ground_state": {"method": "r²SCAN+rVV10", "program": "dft", "energy_above_hull_meV_per_atom": 39, "magnetic_order": "none"}, "run_times": {"this_property": ["r²SCAN+rVV10 single point with band energies, 5 runs (13 atoms, 48 k-points): from 8 s (bands at 72 k-points) to 14 s (bands at 320 k-points) on 16 vCPUs (AMD EPYC), summing to 53 s.", "r²SCAN+rVV10 single point with band energies (13 atoms, 48 k-points, bands at 2 k-points): 7 s on 4 vCPUs (AMD EPYC).", "BoltzTraP2, band interpolation and Boltzmann transport (13 atoms, 5 bands, 569 irreducible k-points): 7 s on 4 vCPUs (AMD EPYC).", "Together these used 15 vCPU-minutes."]}}